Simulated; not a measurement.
{"formula": "Cu2CdGeTe2S2", "space_group": "C2", "property": "orbital make-up of the electronic states", "method": {"name": "r²SCAN, with Löwdin's projections of the states", "program": "our DFT code", "known_error": "In our tests on 61 crystals, our DFT code and VASP agreed within 0.05 eV on a centre and 1 point on a share nine times in ten, but another choice of orbitals often changes a share by 10 to 60% of itself, and typically moves a centre by 0.1 eV, or by 0.3 for an early metal's d and 0.7 for a metal's p."}, "notes": ["Our DFT code projects the states on free atoms' orbitals, made orthogonal by Löwdin's method, and our own script averages over energy, so counts and shares are approximate.", "A shell's centre is the mean energy of the middle 80% of its filled states, over all its element's atoms, and its marks are the means around their 10% and 90% points. Its count includes its share of the bonds, so a formally empty shell has one too.", "In our tests against measurement (in arXiv:1505.05245 and arXiv:2007.11150), r²SCAN put the d states of Zn and Cd 1.6 to 3.2 eV too high.", "Energies are from the valence-band top, and states are counted down to −12 eV, or −17 for Cd 4d, Ge 4s, Ge 4p, Te 5s, Te 5p and S 3p. A shell may have gaps between its marks, so its centre is a mean and needn't be a level. Weight in a distant band can pull a mark far out, and the centre too.", "The shares of the highest filled and the lowest empty state are means over any states that are degenerate with them. Those within 0.3 eV can differ, since a flatter band nearby can outweigh that state.", "The rest of the states lies in shells that aren't named, such as most elements' outer s, or in no orbital, as between the atoms. At the lowest empty state it is so large that the named shells are a poor description. Most metals' empty p shells aren't projected on, so their neighbours' counts and shares take in part of that weight.", "These states are calculated without spin–orbit coupling, which would split Te 5p, and could mix or swap the make-up of the band edges.", "The remaining notes are on the crystal's structure and ground state.", "The ground state's two gaps alone don't show whether spin–orbit coupling has inverted the bands.", "r²SCAN puts Cu's and Ag's filled d levels too high, so such a compound's gap is typically 0.6 to 1.1 eV too narrow, and can close."], "values": {"filled_shells": {"Cu 3d": {"electrons_per_atom": 9.8, "centre_eV": -2.11, "lower_mark_eV": -3.7, "upper_mark_eV": -1.0}, "Cd 4d": {"electrons_per_atom": 10.0, "centre_eV": -9.09, "lower_mark_eV": -9.3, "upper_mark_eV": -8.8}, "Ge 4s": {"electrons_per_atom": 1.4, "centre_eV": -10.03, "lower_mark_eV": -14.7, "upper_mark_eV": -5.0}, "Ge 4p": {"electrons_per_atom": 2.3, "centre_eV": null, "lower_mark_eV": null, "upper_mark_eV": -1.9}, "Te 5s": {"electrons_per_atom": 1.8, "centre_eV": -11.62, "lower_mark_eV": -12.3, "upper_mark_eV": -6.6}, "Te 5p": {"electrons_per_atom": 4.6, "centre_eV": -3.09, "lower_mark_eV": -5.8, "upper_mark_eV": -0.7}, "S 3p": {"electrons_per_atom": 4.8, "centre_eV": -4.21, "lower_mark_eV": -6.6, "upper_mark_eV": -1.3}}, "shares_within_0.3_eV_of_the_valence_band_top_percent": {"Cu 3d": 39, "Te 5p": 36, "S 3p": 20, "Ge 4p": 1, "Te 5s": 1, "the rest": 3}, "shares_within_0.3_eV_of_the_conduction_band_bottom_percent": {"Te 5p": 24, "Ge 4s": 19, "S 3p": 16, "Cu 3d": 6, "Te 5s": 6, "Ge 4p": 1, "the rest": 28}, "shares_of_the_highest_filled_state_percent": {"Cu 3d": 38, "Te 5p": 31, "S 3p": 27, "Te 5s": 1, "Cd 4d": 1, "Ge 4p": 1, "the rest": 2}, "shares_of_the_lowest_empty_state_percent": {"Ge 4s": 17, "Te 5p": 16, "S 3p": 11, "Te 5s": 10, "Cu 3d": 4, "the rest": 41}}, "structure": {"cell": {"a": 12.505, "b": 5.828, "c": 5.841, "beta": 116.09}, "sites": [["Cu", "4c", 0.2503, 0, 0.3033], ["Cd", "2a", 0, 0.4786, 0], ["Ge", "2b", 0, 0.0394, 0.5], ["Te", "4c", 0.1421, 0.7792, 0.8721], ["S", "4c", 0.1306, 0.2426, 0.3985]], "relaxed_in": "r²SCAN", "starting_structure": "a calculated one from the Open Quantum Materials Database"}, "ground_state": {"method": "r²SCAN", "program": "our DFT code", "energy_above_hull_meV_per_atom": 41, "magnetic_order": "none"}, "notes_on_the_results": {"notes": ["Part of Ge 4p lies far down, among the s bands, which pull its lower mark down to −13.2 eV, and can pull its centre too, which comes out at −5.90 eV, so neither is given as a value."]}, "run_times": {"this_property": ["Our DFT code, r²SCAN single point with density of states (8 atoms, 6×6×6 k-mesh, 11×11×11 k-mesh for the density of states): 40 s on 16 vCPUs (AMD EPYC)."]}}